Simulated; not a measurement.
{"formula": "Ni3Pd5", "space_group": "Cmmm", "property": "magnetic moments under pressure", "method": {"name": "r²SCAN, from cells of slightly less and more volume with the shape and atoms relaxed, at 0 K", "program": "dft", "known_error": "In our tests of r²SCAN on three strongly magnetic metals, the net moment's fall with pressure was within 12% of the measured one in two of them, but three times too small in YFe₂, and in 29 crystals whose d ln m/d ln V was 1 or more, another meta-GGA found no magnetic order in half, and typically differed by a factor of two in the rest."}, "notes": ["The remaining notes are on the crystal's structure and ground state.", "r²SCAN can give a metal moments that are too large, or that the real one lacks, and can choose the wrong order."], "caution": "Some of these results are doubtful; see the notes after them.", "structure": {"cell": {"a": 7.39, "b": 7.686, "c": 3.797}, "sites": [["Ni", "2a", 0, 0, 0], ["Ni", "4j", 0, 0.2533, 0.5], ["Pd", "2b", 0.5, 0, 0], ["Pd", "4e", 0.25, 0.25, 0], ["Pd", "4h", 0.234, 0, 0.5]], "relaxed_in": "r²SCAN", "starting_structure": "a guess, made by putting other elements into another crystal's structure, and relaxing or resizing it with learned potentials"}, "values": {"hydrostatic_bulk_modulus_GPa": 188}, "ground_state": {"method": "r²SCAN", "program": "dft", "energy_above_hull_meV_per_atom": 50, "magnetic_order": "ferromagnetic"}, "notes_on_the_results": {"notes": ["With 2% less and more volume (steps of 0.02 in ln V), and the shape and atoms relaxed, in the same magnetic order, the pressure changes by +3.97 and −3.57 GPa, which is a bulk modulus of 188 GPa. Each 1% of volume changes a by 0.34%, b by 0.33% and c by 0.33%.", "The integral of the spin density's size, which is 0.64 μB per atom, changes by −0.66% when squeezed and by +0.64% when stretched, so d ln m/d ln V is 0.33. The net moment changes by −0.020 and +0.020 μB per formula unit.", "Its elastic constants didn't settle whether the structure is mechanically stable, and these results are for it with its symmetry kept.", "The remaining notes are on the crystal's structure and ground state.", "Another structure of this formula, one from Alexandria in space group P4/mmm, lies 32 meV per atom below the crystal."]}, "run_times": {"this_property": ["r²SCAN relaxation in a fixed cell, 6 runs (8 atoms, 784 k-points, spin-polarised): from 22 s (1 step) to 38 s (4 steps) on 16 vCPUs, summing to 3.1 min."]}}